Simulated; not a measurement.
{"formula": "Cs3LaTm2Te6", "space_group": "C2/m", "property": "band gap", "method": {"name": "HSE06, without phonons or spin–orbit coupling, but for the values that name the coupling", "program": "our DFT code", "known_error": "In our tests on six semiconductors with 4f electrons in the core, HSE06's gap was narrower than the measured one, mostly an edge of absorption, by 0.35 eV on average and by up to 0.6."}, "notes": ["HSE06's band edges were sought on its k-mesh, at points where the ground state's bands lie at or near their edges, and where its own levels pointed to a narrower gap. So a place that symmetry doesn't fix is usually taken from those bands, and is only rough.", "Real 4f levels can lie within the gap, and absorb light below it.", "Coordinates of k are in the reciprocal axes of the conventional cell.", "The remaining notes are on the crystal's structure and ground state.", "Tm is calculated as trivalent, with its 4f electrons held in the core, so their moment and levels are left out. Its PAW file is pslibrary's, regenerated with an added f projector that was set by agreement with VASP.", "Tm's empty 4f level may really lie below the conduction band, and narrow the gap.", "The ground state's values with spin–orbit coupling are our DFT code's without it, plus the changes that VASP finds in r²SCAN, since our DFT code can't add it with our PAW files that hold 4f electrons in the core."], "caution": "The crystal's structure or ground state is in some doubt; see the notes after the results.", "structure": {"cell": {"a": 7.862, "b": 13.616, "c": 9.231, "beta": 106.51}, "sites": [["Cs", "2a", 0, 0, 0], ["Cs", "4g", 0, 0.3386, 0], ["La", "2d", 0, 0.5, 0.5], ["Tm", "4h", 0, 0.1672, 0.5], ["Te", "4i", 0.2151, 0, 0.6902], ["Te", "8j", 0.2385, 0.3259, 0.6926]], "relaxed_in": "r²SCAN+rVV10", "starting_structure": "a calculated one from the Alexandria database"}, "values": {"band_gap_eV": 2.02, "gap_type": "indirect", "valence_top_at": "Γ", "conduction_bottom_at": "zone-boundary point k = (0, 1, 0)", "least_direct_gap_eV": 2.57, "least_direct_gap_at": "near k = (0.5, 0.32, −0.46)", "band_gap_with_spin_orbit_eV": 1.74, "least_direct_gap_with_spin_orbit_eV": 2.44}, "ground_state": {"method": "r²SCAN+rVV10", "program": "our DFT code", "energy_above_hull_meV_per_atom": 7, "band_gap_eV": 1.67, "band_gap_with_spin_orbit_eV": 1.39, "magnetic_order_without_4f_moments": "none"}, "notes_on_the_results": {"notes": ["The gap with spin–orbit coupling is HSE06's, less the 0.28 eV that the coupling takes from the gap in VASP's r²SCAN on this structure. That is only an estimate, and may be too wide, since VASP's band edges weren't searched for. The least direct gap with it is estimated in the same way. The coupling can't be added in our DFT code, since our PAW files with 4f electrons in the core are only scalar-relativistic.", "The remaining notes are on the crystal's structure and ground state.", "The ground state's band edges weren't searched for again with spin–orbit coupling, so its gap with that may be too wide."]}, "run_times": {"this_property": ["Our DFT code, HSE06 single point with band energies (12 atoms, 3×3×3 k-mesh, bands at 8 k-points): 2.9 min on 16 vCPUs (AMD EPYC)."]}}